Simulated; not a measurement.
{"material": "amorphous Al₇₂Si₂₂Ba₆ oxide", "family": "silicate glasses and oxynitrides", "design": {"base": "Al", "second": "Si", "second_percent": 22, "third": "Ba", "third_percent": 6, "fourth": null, "fourth_percent": 0, "nitrogen": 0}, "nominal_atomic_percent": {"Al": 27.91, "Ba": 2.33, "O": 61.24, "Si": 8.53}, "method": "One cell of this glass, which learned potentials quenched from the melt and DFT then relaxed. One cell's values scatter about the glass's. Springs kept the hot anions from pairing. So fast a quench leaves more disorder than a real glass has, and the composition may really crystallise or unmix. VASP then calculated the cells in r²SCAN+rVV10 at one k-point, without spin. A cell counts as relaxed if no force is over 0.15 eV/Å. A learned potential proposes how the ions follow a strain or a field, and directions in which it slides are pinned. That can leave one cell's modulus a fifth too high. The moduli are Voigt's averages, an upper bound. Neighbours are counted within 1.32 times the cation's usual distance to its three nearest anions, and their means are over the cations. The mean bond length averages each kind of bond's median. The formation energy is from the elements' crystals and molecules, whose runs had their own cutoff and k-meshes, with no correction. The electrons' responses are plain r²SCAN's. The spectrum is of independent electrons on a finer mesh, with the empty bands raised by HSE06's shift. Tauc's line is fitted where α is 30,000 to 200,000 per cm, and no gap is given where it ends well below the cells' lowest transitions. The index is at 633 nm, from ε∞ in a finite field, with that spectrum's dispersion.", "check_against_measurements": {"summary": "Against measurements on dense films and bulk glasses of oxides and oxynitrides, this method's mean error, and its root-mean-square error in a change, were: density 1% low and 5% (45 cases); Young's modulus 18% low and 21% (29 cases); index 1% high and 3% (34 cases); dielectric constant κ 3% low and 37% (76 cases); Tauc gap 13% low and 23% (31 cases, and 1 with no value). Over amorphous materials of all sorts, they were 1% high and 2% for 50 bond lengths, and 1% high and 13% for 53 coordination numbers. No formation energy or thermal conductivity was compared.", "properties": {"density": {"bar": "met", "least_change_taken_as_resolved": "12%"}, "Young's modulus": {"bar": "missed, with an error in a change of 21% (23% among films), against a bar of 11% and 64% for predicting no change", "least_change_taken_as_resolved": "26%"}, "refractive index": {"bar": "missed, with an error in a change of 4.1% among films, against a bar of 3.5% and 19% for predicting no change", "least_change_taken_as_resolved": "7%"}, "dielectric constant κ": {"bar": "missed, with an error in a change of 37% (45% among films), against a bar of 15% and 90% for predicting no change", "least_change_taken_as_resolved": "57%"}, "Tauc gap": {"bar": "missed, with an error in a change of 23%, against a bar of 9% and 39% for predicting no change", "least_change_taken_as_resolved": "26%"}, "mean bond length": {"bar": "missed, with an error in a change of 2.7% among films, against a bar of 2% and 22% for predicting no change", "least_change_taken_as_resolved": "4%"}, "mean coordination number": {"bar": "missed, with an error in a change of 13% (15% among films), against a bar of 10% and 69% for predicting no change", "least_change_taken_as_resolved": "17%"}}}, "atoms_in_the_cell": {"Al": 28, "Ba": 2, "O": 62, "Si": 9}, "density_g_per_cm3": 3.007, "youngs_modulus_gpa": 99.85, "mean_coordination": 4.59, "mean_bond_length_angstrom": 1.865, "formation_energy_ev_per_atom": -3.143, "static_dielectric_constant": 7.446, "refractive_index": 1.611, "tauc_gap_ev": 5.978, "bulk_modulus_gpa": 70.851, "shear_modulus_gpa": 39.463, "electronic_dielectric_constant": 2.56, "hse06_gap_between_levels_at_gamma_ev": 5.701, "failures": [], "structure_from_the_learned_potential": {"cubic_cell_side_angstrom": 10.797, "positions_angstrom": {"Al": [[10.726, 2.27, 2.293], [2.983, 1.681, 10.091], [8.065, 7.036, 5.08], [8.338, 9.043, 7.168], [5.94, 8.841, 5.188], [9.859, 0.557, 6.046], [7.125, 5.412, 2.967], [8.377, 1.228, 8.665], [2.953, 4.242, 5.274], [3.606, 6.668, 7.625], [10.023, 2.941, 10.722], [0.693, 1.009, 8.893], [2.691, 8.425, 3.907], [10.258, 5.314, 3.784], [5.752, 3.083, 4.124], [2.202, 1.541, 6.728], [9.897, 5.619, 6.485], [8.495, 3.219, 4.09], [3.515, 9.408, 6.256], [1.903, 4.136, 0.217], [5.348, 8.664, 8.249], [10.755, 3.073, 6.058], [6.974, 6.459, 7.913], [5.348, 5.386, 5.566], [8.01, 9.015, 2.992], [0.25, 8.325, 5.63], [8.343, 0.289, 0.895], [1.345, 9.899, 0.063]], "Ba": [[6.234, 2.757, 0.324], [4.499, 6.734, 0.27]], "O": [[2.728, 5.898, 8.914], [4.556, 3.528, 5.38], [7.199, 2.928, 5.376], [2.453, 4.595, 3.663], [9.17, 3.926, 6.94], [6.514, 9.809, 3.655], [6.921, 5.568, 1.205], [8.777, 4.12, 0.084], [6.186, 7.026, 5.508], [8.438, 6.538, 6.833], [8.18, 9.225, 1.11], [7.919, 8.849, 5.461], [7.328, 2.488, 8.076], [9.54, 1.586, 1.126], [4.393, 0.744, 10.365], [5.179, 1.484, 3.5], [3.083, 7.087, 2.9], [5.23, 6.774, 8.297], [5.258, 9.083, 9.997], [0.686, 3.132, 0.967], [4.846, 10.148, 1.725], [0.481, 5.892, 7.463], [10.028, 7.018, 5.009], [1.824, 3.09, 6.028], [9.17, 6.802, 0.524], [0.746, 9.981, 9.028], [3.474, 8.424, 7.745], [1.962, 8.229, 5.545], [0.629, 1.017, 3.212], [1.481, 0.853, 10.636], [9.268, 8.751, 9.529], [7.718, 0.644, 10.114], [4.201, 8.958, 4.624], [9.994, 1.903, 9.261], [9.941, 3.607, 3.092], [2.48, 5.461, 1.122], [10.691, 10.068, 5.175], [7.165, 3.374, 2.899], [9.447, 10.025, 3.048], [2.787, 0.137, 6.1], [6.526, 4.837, 6.951], [0.706, 7.413, 9.443], [7.117, 8.308, 8.119], [5.368, 9.616, 6.706], [8.445, 5.187, 4.252], [1.366, 9.309, 3.159], [8.73, 0.041, 7.328], [10.208, 8.581, 7.225], [7.027, 0.775, 1.89], [0.027, 4.645, 5.293], [0.322, 1.373, 7.022], [9.591, 2.019, 5.107], [7.444, 5.819, 9.472], [0.684, 4.627, 9.801], [10.77, 9.089, 0.744], [5.651, 5.038, 3.84], [7.718, 7.302, 3.275], [3.641, 5.729, 6.132], [2.31, 1.696, 8.469], [0.536, 6.135, 2.739], [3.349, 3.258, 10.63], [2.936, 9.296, 0.247]], "Si": [[2.112, 5.816, 2.665], [5.795, 0.209, 2.752], [0.178, 10.31, 3.51], [7.53, 3.54, 6.879], [1.116, 5.901, 8.911], [4.385, 10.038, 0.158], [10.694, 8.62, 8.77], [8.132, 5.604, 0.083], [9.371, 8.392, 0.336]]}}, "structure_relaxed_by_dft": {"cubic_cell_side_angstrom": 10.79, "positions_angstrom": {"Al": [[10.722, 2.277, 2.299], [2.994, 1.68, 10.067], [8.05, 7.022, 5.073], [8.334, 9.035, 7.16], [5.937, 8.836, 5.183], [9.848, 0.551, 6.035], [7.118, 5.402, 2.957], [8.385, 1.221, 8.668], [2.942, 4.252, 5.272], [3.6, 6.648, 7.646], [10.056, 2.954, 10.706], [0.704, 1.003, 8.879], [2.689, 8.436, 3.903], [10.244, 5.321, 3.775], [5.738, 3.088, 4.12], [2.202, 1.545, 6.712], [9.881, 5.61, 6.47], [8.483, 3.218, 4.08], [3.517, 9.396, 6.255], [1.919, 4.126, 0.22], [5.347, 8.646, 8.246], [10.745, 3.069, 6.043], [6.971, 6.451, 7.905], [5.335, 5.384, 5.566], [8.006, 9.015, 3.008], [0.241, 8.317, 5.629], [8.351, 0.298, 0.909], [1.348, 9.897, 0.065]], "Ba": [[6.22, 2.772, 0.295], [4.523, 6.746, 0.327]], "O": [[2.714, 5.874, 8.927], [4.546, 3.54, 5.375], [7.187, 2.934, 5.367], [2.447, 4.621, 3.664], [9.156, 3.916, 6.924], [6.51, 9.812, 3.663], [6.926, 5.562, 1.194], [8.788, 4.107, 0.096], [6.18, 7.021, 5.515], [8.425, 6.523, 6.817], [8.161, 9.219, 1.127], [7.914, 8.841, 5.451], [7.323, 2.474, 8.077], [9.561, 1.582, 1.121], [4.403, 0.744, 10.35], [5.167, 1.494, 3.498], [3.071, 7.108, 2.881], [5.229, 6.758, 8.309], [5.266, 9.071, 9.99], [0.713, 3.125, 0.984], [4.85, 10.14, 1.725], [0.462, 5.862, 7.467], [10.017, 7.011, 5.003], [1.814, 3.089, 6.008], [9.176, 6.794, 0.537], [0.735, 9.968, 9.023], [3.47, 8.406, 7.744], [1.955, 8.229, 5.537], [0.637, 1.033, 3.232], [1.493, 0.851, 10.61], [9.244, 8.739, 9.53], [7.732, 0.636, 10.118], [4.203, 8.945, 4.619], [10.001, 1.902, 9.248], [9.924, 3.617, 3.081], [2.478, 5.46, 1.118], [10.677, 10.052, 5.168], [7.151, 3.388, 2.895], [9.437, 10.04, 3.043], [2.796, 0.136, 6.093], [6.509, 4.826, 6.957], [0.684, 7.387, 9.444], [7.114, 8.295, 8.106], [5.362, 9.604, 6.706], [8.429, 5.193, 4.25], [1.374, 9.32, 3.142], [8.73, 0.035, 7.326], [10.187, 8.565, 7.22], [7.031, 0.786, 1.894], [0.016, 4.639, 5.279], [0.326, 1.363, 7.003], [9.57, 2.013, 5.098], [7.49, 5.814, 9.446], [0.667, 4.591, 9.807], [10.752, 9.104, 0.739], [5.642, 5.05, 3.838], [7.694, 7.3, 3.266], [3.629, 5.723, 6.148], [2.317, 1.707, 8.448], [0.521, 6.154, 2.728], [3.364, 3.254, 10.619], [2.939, 9.289, 0.242]], "Si": [[2.1, 5.833, 2.655], [5.794, 0.218, 2.753], [0.182, 10.314, 3.507], [7.518, 3.528, 6.878], [1.099, 5.874, 8.916], [4.392, 10.033, 0.156], [10.673, 8.603, 8.771], [8.147, 5.592, 0.079], [9.355, 8.389, 0.347]]}}, "run_times": ["melt and quench on the learned potential PET-MAD-S 1.6 (with VASP's single points, to correct its pressure), 6 runs (98 to 101 atoms): 3,388 to 5,693 s each on 4 vCPUs (AMD EPYC, Intel Xeon).", "r²SCAN+rVV10 relaxation in VASP, 6 runs (98 to 101 atoms): 222 to 682 s each on 16 vCPUs (AMD EPYC, Intel Xeon).", "r²SCAN response to a field in VASP, 4 runs (98 to 101 atoms): 839 to 1,186 s each on 16 vCPUs (AMD EPYC).", "r²SCAN+rVV10 force constants in VASP, 4 runs (98 to 101 atoms): 568 to 653 s each on 16 vCPUs (AMD EPYC).", "r²SCAN+rVV10 elastic constants in VASP, 6 runs (98 to 101 atoms): 532 to 971 s each on 16 vCPUs (AMD EPYC, Intel Xeon).", "HSE06 levels in VASP, 4 runs (98 to 101 atoms): 102 to 196 s each on 16 vCPUs (AMD EPYC, Intel Xeon).", "r²SCAN optical spectrum in VASP, 4 runs (98 to 101 atoms): 385 to 841 s each on 16 vCPUs (AMD EPYC)."]}